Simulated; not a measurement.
{"film": "Ir", "face": "Ir(111)", "precursor": "Ir(hfac)(CO)2", "co_reactants": ["O2", "H2"], "abbreviations": {"Hhfac": "hexafluoroacetylacetone (enol), C5H2O2F6", "hfac": "hexafluoroacetylacetonate, C5HO2F6"}, "about": "A calculated cycle of thermal atomic layer deposition (ALD), in growth on one face of the film itself, so it says nothing of nucleation on another material. Its values are calculated, and use a measurement only where they say so. The precursor and the process may never have been tried, and volatility wasn't calculated. * marks an adsorbed species, (g) a gas and (s) a solid. Formulas show which atoms are joined, and no multiple bonds.", "caveat": "In rev-vdW-DF2's tests of this slab with Cl, CO and an adatom, a finer k-mesh than the energies' moved an energy of adsorption by up to 0.02 eV (1.0%), a wider cell (where the site was the same) by 0.05 eV (2.3%), and more held layers by 0.06 eV (2.9%), where the percentages are of those energies' mean size.", "series": ["Thermal ALD on Ir(111) with O2 and then H2, in which the metal's precursor changes", "Thermal ALD on Ir(111) from Ir(hfac)(CO)2, in which the co-reactant changes", "Thermal ALD from Ir(hfac)(CO)2 and O2 and then H2, in which the film or its face changes"], "conditions": "Ir(hfac)(CO)2 at 10 Pa for 2 s, then O2 at 100 Pa for 10 s, then H2 at 100 Pa for 10 s, each followed by 5 s in vacuum.", "method": {"slab": "The slab was cut from the crystal at rev-vdW-DF2's lattice (a = 3.859 Å), and is 11.1 Å thick, with its lowest 67% of atoms held.", "dft": "Plane-wave PAW DFT in our DFT code. Each adsorbed fragment and each step was calculated alone on a slab about 11 to 14 Å wide. Learned potentials proposed poses and paths, and rev-vdW-DF2 gave the structures and the adsorbates' harmonic vibrations. r²SCAN+rVV10, optB88-vdW and RPBE are single points on those. optB88-vdW is close kin to rev-vdW-DF2, so their agreement shows little. RPBE has no dispersion, and can leave a molecule unbound on those structures, which acts as a false barrier to its landing, so its kinetics means little for bulky precursors.", "network": "The steps were listed by rule: the loss of each ligand, the scissions of small fragments, chosen transfers of H and of ligands, and the ways to volatile products. A step outside that list may be faster. A metal complex or silane that any of our cycles doses is taken only in the pose in which it lands, even where a step makes it on the face. Some have a form that is lower by 0.2 to about 2 eV, so such a step can be far too slow. A larger ligand breaks down only by the one or two routes that a rough search with the learned potential PET-MAD found easiest, and takes H in one order. That choice matters: for one Ru precursor, adding other cycles' carbon fragments cut the growth 7 to 600 times, and the precursor's own deposition thousands of times.", "rates": "Harmonic transition-state theory, on the adsorbates' own modes less a saddle's lowest, with those under 50 cm⁻¹ raised to that, and ideal gases with their full entropy. There's no tunnelling, and equivalent paths count once. Diffusion and a molecule's landing in its adsorbed state are assumed to have no barrier. An atom joins or leaves a solid, with no barrier, as a bare adatom. On a flat face a lone one usually lies well above the solid, so the last ligand may leave more easily at a real step or island. A metal atom can also do so with one of the face's O, as at a kink, and in a further run with one halogen. Either can give etching, which may or may not be real. Where DFT's layers of a compound film's own elements, or of Al or Zn, gather into islands, atoms also pass straight between those and the solids, which can speed etching as well as growth, though a step's values are a lone adatom's. Other atoms first have to leave theirs.", "simulation": "Our own mean-field rate equations, with 15 sites a nm² and nothing fitted to measurements, ran from the clean face for up to 100 cycles. Residues can go on building up for thousands, so even a growth that isn't marked as still changing may later fall, or stop. By-products never return, one with a metal, Si or B but no C or H leaves no faster than its vapour pressure in that functional allows (where it isn't also a reactant, and the calculated solids and 100 Pa of O2 can make it up; RPBE's is often many powers of ten above the others', and can give false etching), and the face keeps its structure. In a cycle, residues stay on top and block the face, and a solid that their chemical potentials favour is only noted. The precursor was also run by itself, on the steps that all its cycles on this face share, and once more with its metal's carbides, nitrides, oxides and phosphides free to grow and one atomic layer of the film within reach. Any carbon of its own can also become graphite, with no barrier, in a third such run, and in no other. In those three its own O, and its N except on a nitride, are crowded as its other fragments are. No other solid has a surface of its own, so the model can miss the growth of an oxide that ends a real window. The cycles ended sooner only where they repeated exactly, or were very slow to integrate. Any others are marked as still changing if their deposit varied by over 5% plus 0.005 atoms a nm² in the last 30, unless they swing. A swing's mean can depend on the time steps. Bare foreign adatoms that are under 1e-20 a site name no solid, unless the face also holds islands of them, or bare carbon chains.", "crowding": "A fragment's binding weakens as in DFT's layers of it, or of one with the same two or more atoms other than H, and steeply beyond the densest, which a small cell can make too sharp for a large ligand. Any other, and NH3, is raised by the layer's spreading pressure times its van der Waals footprint, and if it's volatile by at most its binding. Any attraction in DFT's layers is left out, unless single atoms gather into islands. A gas with a calculated vapour pressure counts as volatile above 1e-4 Pa, a sharp switch that can itself start or stop the growth. Only this cycle's own layers lend their curves, so another cycle on this face may crowd the same fragment differently. A molecule that may lie on top of the layer takes almost no room, so one that evaporates slowly can pile up past a layer. A metal complex's saddle is raised as its reactants are, and any other by the mean of its two sides. There are no hydrogen bonds between unlike species, so NH3 and H2O are hindered too much. In 5678 of our rev-vdW-DF2 calculations of a fragment or a saddle in a layer of another, made after this rule was chosen, the mean rise was 0.52 eV, and 0.80 eV by this rule, whose mean error was 0.50 eV (77% of the rises' mean size). 40% of those layers were of O, CO, Cl or F, and 75% on pure metals. A full layer can jam, since a step's products need their whole size in it, which can give a false lack of growth. Growth can be very sensitive to those sizes: making one residue 7% smaller cut one cycle's a hundredfold, and giving fragments that differ only in H their own sizes, in place of one, moved some onsets by over 200 K, in several functionals alike. The model also assumes that H crowds only H, that bare metal atoms crowd only each other, that a co-reactant's own O, N, halogen, Si, B, Al or Zn species crowd only each other (but for O beside a halide or oxide precursor), and that all the rest crowd each other. In DFT's layers those groups do crowd each other. The assumption stands in for a real layer's defects and for reactions on top of it, so the groups' amounts can add up to more than a real face holds. One further run has a single group. Where a layer was calculated in two cells, and its lone fragment binds more strongly in the wider one than in the narrower, that gain is left out, as is any smaller repulsion."}, "checks_against_measurements": ["This model missed our pass mark against published processes (70% of each outcome right, and temperatures within 50 K, better than guessing their median and 75% in order). So did an earlier version, whose cases guided its changes. It ran at its own doses, on flat faces, and is fitted to no case, but wasn't built blind to any. Growth counted, self-limited or not, at any temperature that the paper tried, unless one foreign solid stayed favoured. The figures are rev-vdW-DF2's. Its new cases are too few for a pass. Of 6 processes that grew the metal, it grew it in 3, but all of those are just old cases with one more dose. In 6 that grew an oxide or a nitride, it grew no metal, but nothing else either. For 7 precursors, its temperatures of decomposition were a mean 219 K from the published ones (42% of the absolute temperature; +162 K with its sign), or 120 K (23%; +40 K) if their carbon can become graphite, against 85 K for guessing their median. Many of the published ones are only upper bounds, and one is disputed. On the old cases, which are no test of the changes, it grew the metal in 19 of the 24 that did (RPBE in 4, and rev-vdW-DF2 in 2 if every adsorbate crowds every other), and wrongly in 3 of the 11 that didn't. It was off by 78 K (16%; +58 K) in 18 lowest reported temperatures of growth, against 47 K for guessing, and by 267 K (50%; +255 K) in 8 of decomposition, or 126 K (24%; +37 K) with graphite, against 86 K. Temperatures outside 50 to 650 °C count as those ends, and without graphite 9 of the 15 precursors didn't decompose below 650 °C. Most of the processes that grew the metal burn the ligands of Ru, Rh or Ir, and none confirms the model's growth from a chloride, or of a silicide or an aluminide.", "Against the tabulated enthalpies of 26 whole reactions of 12 precursors (halides, carbonyls and RuO₄), for each molecule of precursor, the mean absolute error was 1.57 eV (47% of the mean size) in rev-vdW-DF2, 1.59 (47%) in r²SCAN+rVV10, 1.94 (57%) in optB88-vdW and 1.76 (52%) in RPBE. Every one was too far uphill in every method, so the methods' spread doesn't show this error. VASP repeated three of them in all but RPBE, and was a further 0.05 to 0.36 eV uphill (2% to 13% of the error). In rev-vdW-DF2, 93 differences between them of over 0.3 eV (5.1 on average) were 15% off, and 95% had the right sign. So rev-vdW-DF2 missed our pass mark (0.5 eV and 15%). For 3 that burn two precursors' ligands, the mean absolute error was 5.53 eV (8.9% of the mean size) in rev-vdW-DF2, 4.46 (7.1%) in r²SCAN+rVV10, 5.67 (9.1%) in optB88-vdW and 4.88 (7.8%) in RPBE. So rev-vdW-DF2 missed our pass mark (the same).", "Against 15 barriers of small molecules on Ru, Rh, Ir and NiAl, derived from measurements (three are those of functionals that match molecular beams, one of them RPBE), the mean absolute error was 0.41 eV (46% of the mean size) in rev-vdW-DF2, 0.50 (55%) in r²SCAN+rVV10, 0.35 (39%) in optB88-vdW and 0.16 (18%) in RPBE. On average rev-vdW-DF2 put the 7 from the gas 0.56 eV (77%) too low, the 5 splittings on the surface 0.29 eV (31%) too low and the 3 recombinations 0.28 eV (22%) too high. In rev-vdW-DF2, 29 differences between them of over 0.2 eV (0.87 on average) were 58% off, and 86% had the right sign. So rev-vdW-DF2 missed our pass mark (0.2 eV and 25%, with differences under 50% off and 85% right in sign). RPBE met it. Trends between faces are barely tested. No measured case had a halogen, a precursor or a large ligand, or was on Mo or a silicide.", "Against 9 binding energies of H, O and small molecules on Ru, Rh and Ir, derived from measurements, the mean absolute error was 0.33 eV (29% of the mean size) in rev-vdW-DF2, 0.49 (43%) in r²SCAN+rVV10, 0.33 (29%) in optB88-vdW and 0.29 (25%) in RPBE. In rev-vdW-DF2, all of them were too strong. RPBE's error is mostly that of NH₃ and two alkanes, which it binds too weakly or not at all. In rev-vdW-DF2, 7 differences between them of over 0.2 eV (0.61 on average) were 25% off, and 100% had the right sign. So rev-vdW-DF2 missed our pass mark (0.2 eV and 25%, with differences under 50% off and 85% right in sign). Trends between faces are barely tested. No measured case had a halogen, a precursor or a large ligand, or was on Mo or a compound."], "this_network": {"fragments": 76, "steps": {"with a saddle": 129, "with an estimated top": 4, "dropped, since a fragment of theirs falls apart by itself": 1, "left out for want of a value": 1}, "layers": 12, "left_out": ["CH3CH* + O* → CH3C* + OH*"]}, "how_steps_are_given": "Each functional's list is the reaction energy and the barrier (electronic, in eV), and log10 of the rate constant per second at 200, 300 and 400 °C. All are for the bare face, and count from reactants that lie apart, so crowding changes them. A rate is the constant times each reactant's coverage, and a landing's is for one site at its dose's pressure. The bonds and the prefactor are rev-vdW-DF2's, and the prefactor goes with the electronic barrier at 300 °C. The lists of fastest steps rank only scissions, chosen transfers and desorption, and not additions or most other reverse steps, which may be faster.", "cycle": {"simulation": "rev-vdW-DF2's at 275 °C", "outcome": "self-limited growth", "its last cycle's balance for each Ir atom, to two figures, without traces but with side reactions, which an endless supply of gas can make huge": "Ir(hfac)(CO)2(g) + 4.4 H2(g) + 4.6 O2(g) → Ir(s) + 0.42 CF3CHO(g) + 1.4 CF2O(g) + 2.8 CO2(g) + 1.9 CO(g) + 3.7 H2O(g) + 1.9 HF(g)", "route": "One closed route along that cycle's net flows, for one unit of Ir. Others run beside it, so its net reaction needn't be the balance. On balance this route takes up no H2.", "net": {"reaction": "Ir(hfac)(CO)2(g) + 15/4 O2(g) → Ir(s) + 3 CF2O(g) + 4 CO2(g) + 1/2 H2O(g)", "electronic energy, and free energy at 200, 300 and 400 °C with each gas at 1 bar, in eV": {"rev-vdW-DF2": [-16.14, -18.12, -18.52, -18.92], "r²SCAN+rVV10": [-15.85, -17.82, -18.23, -18.63], "optB88-vdW": [-15.97, -17.94, -18.34, -18.74], "RPBE": [-16.23, -18.21, -18.61, -19.01]}, "agreement": "The functionals agree on the sign at 300 °C, where they differ by up to 0.38 eV, or 2% of its mean size.", "by_other_methods": {"about": "Enthalpy at 298 K, partly from measurement. The gases and the solid's free atoms are in each method, in Gaussians, with rev-vdW-DF2's vibrations. The atoms condense by their elements' measured enthalpies of sublimation (CRC Handbook, 2000), and a compound forms from its elements in rev-vdW-DF2. It has no spin–orbit coupling, whose lowering of a heavy atom would put deposition further downhill. No rate or simulation uses it. Against the tabulated enthalpies of 12 reductions of gaseous halides and oxides by H₂, the mean absolute error was 0.46 eV (20% of the mean size) in ωB97M-V, 0.55 (23%) in ωB97M(2) and 0.35 (15%) in CCSD(T). So ωB97M-V missed our pass mark (0.5 eV and 15%). On the 26 reactions by which the slabs' methods were checked, the mean absolute error was 0.72 eV (21% of the mean size) in ωB97M-V, 0.85 (25%) in ωB97M(2) and 0.32 (9.4%) in CCSD(T). On the 3 that burn ligands, the mean absolute error was 1.68 eV (2.7% of the mean size) in ωB97M-V, 1.68 (2.7%) in ωB97M(2) and 0.32 (2.1%) in CCSD(T) (on the 1 that gave a value). No scored case had Rh or Ir.", "enthalpy_at_25_°C_eV": {"CCSD(T)": -16.57, "ωB97M-V": -16.71, "ωB97M(2)": -16.07}}}, "doses": [{"dose": "Ir(hfac)(CO)2", "sum": "Ir(hfac)(CO)2(g) → Ir(s) + CCF3* + 2 CO2(g) + 1/2 H2(g) + 3 CF*", "steps": [{"step": "Ir(hfac)(CO)2(g) → Ir(hfac)(CO)2*", "rev-vdW-DF2": [-2.85, 0.0, 3.6, 3.5, 3.5], "r²SCAN+rVV10": [-3.62, 0.0, 3.6, 3.5, 3.5], "optB88-vdW": [-2.84, 0.0, 3.6, 3.5, 3.5], "RPBE": [-0.07, 0.0, -2.3, -2.4, -2.4]}, {"step": "Ir(hfac)(CO)2* → Ir(hfac)(CO)* + CO*", "rev-vdW-DF2": [-0.17, 0.32, 9.6, 10.3, 10.7], "r²SCAN+rVV10": [-0.23, 0.28, 10.1, 10.6, 11.0], "optB88-vdW": [-0.2, 0.3, 9.8, 10.4, 10.8], "RPBE": [-0.38, 0.22, 10.6, 11.1, 11.4], "bonds_at_the_saddle": "Ir–C 2.92 Å", "log10_prefactor": 13.1}, {"step": "Ir(hfac)(CO)* → Ir(CO)* + hfac*", "note": "Its top is the highest of several saddles.", "rev-vdW-DF2": [0.27, 0.68, 5.7, 6.9, 7.8], "r²SCAN+rVV10": [0.24, 0.67, 5.9, 7.1, 7.9], "optB88-vdW": [0.35, 0.74, 5.1, 6.4, 7.4], "RPBE": [0.34, 0.74, 5.1, 6.4, 7.4], "bonds_at_the_saddle": "Ir–O 3.19 Å", "log10_prefactor": 13.0}, {"step": "hfac* → CHC(CF3)O* + CF3CO*", "rev-vdW-DF2": [-0.39, 0.44, 8.8, 9.6, 10.2], "r²SCAN+rVV10": [-0.33, 0.55, 7.6, 8.6, 9.3], "optB88-vdW": [-0.39, 0.38, 9.4, 10.1, 10.6], "RPBE": [-1.02, 0.1, 12.4, 12.6, 12.7], "bonds_at_the_saddle": "C–C 2.14 Å", "log10_prefactor": 13.5}, {"step": "CHC(CF3)O* → CC(CF3)O* + H*", "rev-vdW-DF2": [0.11, 0.6, 8.2, 9.1, 9.7], "r²SCAN+rVV10": [-0.02, 0.49, 9.4, 10.1, 10.5], "optB88-vdW": [0.19, 0.71, 7.1, 8.2, 8.9], "RPBE": [0.34, 0.85, 5.6, 6.9, 7.9], "bonds_at_the_saddle": "C–H 1.54 Å", "log10_prefactor": 14.4}, {"step": "CC(CF3)O* → CF3CO* + C*", "rev-vdW-DF2": [-0.12, 0.64, 6.4, 7.6, 8.4], "r²SCAN+rVV10": [-0.22, 0.62, 6.6, 7.8, 8.6], "optB88-vdW": [-0.13, 0.65, 6.3, 7.5, 8.4], "RPBE": [-0.18, 0.63, 6.5, 7.7, 8.5], "bonds_at_the_saddle": "C–C 2.04 Å", "log10_prefactor": 13.3}, {"step": "CF3CO* → CCF3* + O*", "times": "2", "rev-vdW-DF2": [-0.44, 1.4, -1.5, 1.0, 2.8], "r²SCAN+rVV10": [-0.5, 1.47, -2.3, 0.4, 2.2], "optB88-vdW": [-0.38, 1.46, -2.1, 0.5, 2.4], "RPBE": [-0.24, 1.62, -3.9, -0.9, 1.1], "bonds_at_the_saddle": "O–C 1.84 Å", "log10_prefactor": 13.3}, {"step": "CCF3* → CCF2* + F*", "rev-vdW-DF2": [0.48, 1.13, 1.0, 3.1, 4.5], "r²SCAN+rVV10": [0.43, 1.17, 0.5, 2.7, 4.2], "optB88-vdW": [0.47, 1.11, 1.2, 3.2, 4.7], "RPBE": [0.61, 1.31, -1.0, 1.4, 3.1], "bonds_at_the_saddle": "C–F 1.97 Å", "log10_prefactor": 13.0}, {"step": "CCF2* → CCF* + F*", "rev-vdW-DF2": [0.75, 0.89, 3.7, 5.3, 6.4], "r²SCAN+rVV10": [0.74, 0.89, 3.7, 5.3, 6.4], "optB88-vdW": [0.7, 0.86, 4.1, 5.6, 6.7], "RPBE": [0.74, 1.0, 2.5, 4.3, 5.6], "bonds_at_the_saddle": "C–F 1.92 Å", "log10_prefactor": 13.1}, {"step": "Ir(CO)* → Ir* + CO*", "rev-vdW-DF2": [0.11, 0.48, 7.4, 8.2, 8.8], "r²SCAN+rVV10": [0.08, 0.45, 7.6, 8.4, 9.0], "optB88-vdW": [0.12, 0.52, 6.9, 7.9, 8.5], "RPBE": [0.26, 0.73, 4.7, 6.0, 7.0], "bonds_at_the_saddle": "Ir–C 2.27 Å", "log10_prefactor": 12.4}, {"step": "CCF* → CF* + C*", "note": "Its top is the highest of several saddles.", "rev-vdW-DF2": [-1.06, 0.51, 7.7, 8.6, 9.2], "r²SCAN+rVV10": [-1.18, 0.48, 8.1, 8.9, 9.5], "optB88-vdW": [-1.0, 0.59, 6.9, 7.9, 8.6], "RPBE": [-0.94, 0.6, 6.8, 7.8, 8.6], "bonds_at_the_saddle": "C–C 1.88 Å", "log10_prefactor": 13.1}, {"step": "CO* + O* → CO2*", "times": "2", "rev-vdW-DF2": [0.8, 1.28, -0.9, 1.5, 3.2], "r²SCAN+rVV10": [0.99, 1.42, -2.3, 0.4, 2.2], "optB88-vdW": [0.75, 1.3, -1.0, 1.4, 3.0], "RPBE": [0.36, 1.35, -1.5, 1.0, 2.7], "bonds_at_the_saddle": "O–C 1.76 Å", "log10_prefactor": 12.8}, {"step": "CO2* → CO2(g)", "times": "2", "rev-vdW-DF2": [0.17, 0.17, 12.3, 12.5, 12.6], "r²SCAN+rVV10": [0.26, 0.26, 11.4, 11.7, 11.9], "optB88-vdW": [0.22, 0.22, 11.8, 12.0, 12.2], "RPBE": [-0.1, 0.0, 13.0, 13.1, 13.1], "log10_prefactor": 14.0}, {"step": "C* + F* → CF*", "times": "2", "rev-vdW-DF2": [-0.6, 0.97, 2.4, 4.2, 5.5], "r²SCAN+rVV10": [-0.49, 1.09, 1.1, 3.1, 4.6], "optB88-vdW": [-0.56, 0.99, 2.1, 4.0, 5.3], "RPBE": [-0.67, 0.98, 2.3, 4.1, 5.4], "bonds_at_the_saddle": "C–F 1.87 Å", "log10_prefactor": 12.7}, {"step": "2 H* → H2*", "times": "1/2", "rev-vdW-DF2": [0.96, 1.01, 4.0, 6.0, 7.3], "r²SCAN+rVV10": [1.18, 1.19, 2.2, 4.4, 6.0], "optB88-vdW": [0.88, 0.95, 4.7, 6.5, 7.8], "RPBE": [0.77, 0.93, 4.9, 6.7, 7.9], "bonds_at_the_saddle": "H–H 0.76 Å", "log10_prefactor": 14.9}, {"step": "H2* → H2(g)", "times": "1/2", "rev-vdW-DF2": [0.05, 0.05, 11.1, 11.0, 11.0], "r²SCAN+rVV10": [0.06, 0.06, 11.0, 10.9, 10.9], "optB88-vdW": [0.06, 0.06, 11.0, 10.9, 10.9], "RPBE": [-0.02, 0.0, 11.8, 11.6, 11.5], "log10_prefactor": 11.4}, {"step": "Ir* → Ir(s)", "reaction_energy_eV": {"rev-vdW-DF2": -1.83, "r²SCAN+rVV10": -1.93, "optB88-vdW": -1.73, "RPBE": -1.72}}]}, {"dose": "O2", "sum": "CCF3* + 15/4 O2(g) + 3 CF* → 3 CF2O(g) + 2 CO2(g) + 1/2 O*", "steps": [{"step": "CCF3* → CCF2* + F*", "values": "as above"}, {"step": "CCF2* → CCF* + F*", "values": "as above"}, {"step": "CCF* → CF* + C*", "values": "as above"}, {"step": "O2(g) → O2*", "times": "15/4", "rev-vdW-DF2": [-1.59, 0.0, 5.2, 5.1, 5.1], "r²SCAN+rVV10": [-1.55, 0.0, 5.2, 5.1, 5.1], "optB88-vdW": [-1.61, 0.0, 5.2, 5.1, 5.1], "RPBE": [-0.87, 0.0, 5.2, 5.1, 5.1]}, {"step": "O2* → 2 O*", "times": "15/4", "rev-vdW-DF2": [-2.37, 0.13, 11.9, 12.1, 12.3], "r²SCAN+rVV10": [-2.57, 0.22, 10.9, 11.3, 11.6], "optB88-vdW": [-2.37, 0.1, 12.2, 12.4, 12.5], "RPBE": [-2.16, 0.13, 11.8, 12.1, 12.2], "bonds_at_the_saddle": "O–O 1.68 Å", "log10_prefactor": 13.2}, {"step": "CF* + O* → CFO*", "rev-vdW-DF2": [0.0, 1.77, -5.6, -2.3, 0.0], "r²SCAN+rVV10": [-0.01, 1.87, -6.7, -3.2, -0.8], "optB88-vdW": [-0.07, 1.76, -5.4, -2.2, 0.1], "RPBE": [-0.18, 1.74, -5.3, -2.1, 0.2], "bonds_at_the_saddle": "O–C 1.90 Å", "log10_prefactor": 13.3}, {"step": "CFO* → CO* + F*", "rev-vdW-DF2": [-0.64, 0.3, 10.3, 10.9, 11.3], "r²SCAN+rVV10": [-0.68, 0.36, 9.6, 10.3, 10.8], "optB88-vdW": [-0.73, 0.24, 10.9, 11.4, 11.7], "RPBE": [-0.81, 0.18, 11.6, 11.9, 12.1], "bonds_at_the_saddle": "C–F 1.49 Å", "log10_prefactor": 13.5}, {"step": "CF* + F* → CF2*", "times": "3", "rev-vdW-DF2": [0.57, 0.91, 2.9, 4.6, 5.7], "r²SCAN+rVV10": [0.62, 0.94, 2.5, 4.3, 5.5], "optB88-vdW": [0.56, 0.89, 3.0, 4.7, 5.9], "RPBE": [0.56, 0.95, 2.4, 4.2, 5.4], "bonds_at_the_saddle": "F–C 1.81 Å", "log10_prefactor": 12.5}, {"step": "CF2* + O* → CF2O*", "times": "3", "rev-vdW-DF2": [-0.01, 0.77, 4.7, 6.2, 7.2], "r²SCAN+rVV10": [-0.03, 0.82, 4.2, 5.7, 6.8], "optB88-vdW": [-0.02, 0.75, 4.9, 6.3, 7.3], "RPBE": [-0.03, 0.73, 5.1, 6.5, 7.5], "bonds_at_the_saddle": "O–C 2.07 Å", "log10_prefactor": 13.0}, {"step": "CF2O* → CF2O(g)", "times": "3", "rev-vdW-DF2": [0.48, 0.48, 12.8, 13.1, 13.1], "r²SCAN+rVV10": [0.77, 0.77, 9.6, 11.0, 11.9], "optB88-vdW": [0.49, 0.49, 12.6, 13.1, 13.1], "RPBE": [-0.44, 0.0, 13.0, 13.1, 13.1], "log10_prefactor": 17.3}, {"step": "C* + O* → CO*", "rev-vdW-DF2": [-1.25, 1.87, -6.5, -3.0, -0.6], "r²SCAN+rVV10": [-1.18, 2.06, -8.5, -4.7, -2.0], "optB88-vdW": [-1.36, 1.87, -6.5, -3.0, -0.6], "RPBE": [-1.66, 1.83, -6.0, -2.6, -0.3], "bonds_at_the_saddle": "C–O 1.82 Å", "log10_prefactor": 13.4}, {"step": "CO* + O* → CO2*", "times": "2", "values": "as above"}, {"step": "CO2* → CO2(g)", "times": "2", "values": "as above"}]}, {"dose": "H2", "sum": "1/2 H2(g) + 1/2 O* → 1/2 H2O(g)", "steps": [{"step": "H2(g) → H2*", "times": "1/2", "rev-vdW-DF2": [-0.05, 0.0, 5.8, 5.7, 5.7], "r²SCAN+rVV10": [-0.06, 0.0, 5.8, 5.7, 5.7], "optB88-vdW": [-0.06, 0.0, 5.8, 5.7, 5.7], "RPBE": [0.02, 0.02, 5.8, 5.7, 5.7]}, {"step": "H2* → 2 H*", "times": "1/2", "rev-vdW-DF2": [-0.96, 0.06, 10.7, 10.8, 10.9], "r²SCAN+rVV10": [-1.18, 0.0, 11.3, 11.3, 11.3], "optB88-vdW": [-0.88, 0.07, 10.6, 10.7, 10.8], "RPBE": [-0.77, 0.16, 9.6, 9.9, 10.1], "bonds_at_the_saddle": "H–H 0.76 Å", "log10_prefactor": 11.3}, {"step": "H* + O* → OH*", "times": "1/2", "rev-vdW-DF2": [0.26, 1.18, 1.0, 3.1, 4.6], "r²SCAN+rVV10": [0.29, 1.33, -0.6, 1.8, 3.5], "optB88-vdW": [0.25, 1.21, 0.7, 2.9, 4.4], "RPBE": [0.2, 1.17, 1.1, 3.2, 4.7], "bonds_at_the_saddle": "O–H 1.43 Å", "log10_prefactor": 13.5}, {"step": "OH* + H* → H2O*", "times": "1/2", "rev-vdW-DF2": [-0.23, 0.56, 7.7, 8.6, 9.3], "r²SCAN+rVV10": [-0.18, 0.68, 6.4, 7.5, 8.4], "optB88-vdW": [-0.23, 0.57, 7.5, 8.5, 9.2], "RPBE": [-0.38, 0.49, 8.4, 9.3, 9.8], "bonds_at_the_saddle": "O–H 1.48 Å", "log10_prefactor": 13.6}, {"step": "H2O* → H2O(g)", "times": "1/2", "rev-vdW-DF2": [0.53, 0.53, 10.0, 10.8, 11.3], "r²SCAN+rVV10": [0.7, 0.7, 8.2, 9.3, 10.1], "optB88-vdW": [0.52, 0.52, 10.1, 10.9, 11.4], "RPBE": [0.08, 0.08, 13.0, 13.1, 13.1], "log10_prefactor": 15.5}]}]}, "competing_reactions": {"fastest_steps_of_each_reactant_and_ligand": {"Ir(hfac)(CO)2*": [{"step": "Ir(hfac)(CO)2* → Ir(hfac)(CO)* + CO*", "values": "as above"}, {"step": "Ir(hfac)(CO)2* → Ir(CO)2* + hfac*", "note": "Its top is the highest of several saddles.", "rev-vdW-DF2": [0.14, 0.85, 4.2, 5.8, 6.9], "r²SCAN+rVV10": [0.12, 0.81, 4.6, 6.1, 7.2], "optB88-vdW": [0.18, 0.87, 3.9, 5.6, 6.7], "RPBE": [-0.08, 0.88, 3.9, 5.5, 6.7], "bonds_at_the_saddle": "Ir–O 2.31 Å", "log10_prefactor": 13.3}, {"step": "Ir(hfac)(CO)2* → Ir(CF3C(O)CC(CF3)O)(CO)2* + H*", "rev-vdW-DF2": [-0.1, 1.06, 3.5, 5.3, 6.6], "r²SCAN+rVV10": [-0.16, 1.05, 3.7, 5.4, 6.7], "optB88-vdW": [0.01, 1.18, 2.2, 4.2, 5.6], "RPBE": [-0.15, 1.0, 4.1, 5.8, 7.0], "bonds_at_the_saddle": "C–H 1.47 Å", "log10_prefactor": 14.6}, {"step": "Ir(hfac)(CO)2* → Ir(hfac)(CO)2(g)", "rev-vdW-DF2": [2.85, 2.85, -10.7, -5.4, -1.8], "r²SCAN+rVV10": [3.62, 3.62, -18.9, -12.2, -7.5], "optB88-vdW": [2.84, 2.84, -10.7, -5.4, -1.7], "RPBE": [0.07, 0.07, 13.0, 13.1, 13.1], "log10_prefactor": 19.6}], "O2*": [{"step": "O2* → 2 O*", "values": "as above"}, {"step": "O2* → O2(g)", "rev-vdW-DF2": [1.59, 1.59, 0.3, 3.2, 5.1], "r²SCAN+rVV10": [1.55, 1.55, 0.8, 3.6, 5.5], "optB88-vdW": [1.61, 1.61, 0.2, 3.0, 5.0], "RPBE": [0.87, 0.87, 8.0, 9.5, 10.5], "log10_prefactor": 17.2}], "H2*": [{"step": "H2* → H2(g)", "values": "as above"}, {"step": "H2* → 2 H*", "values": "as above"}], "CO*": [{"step": "CO* → CO(g)", "rev-vdW-DF2": [2.18, 2.18, -6.5, -2.7, 0.0], "r²SCAN+rVV10": [2.43, 2.43, -9.2, -4.8, -1.8], "optB88-vdW": [2.13, 2.13, -6.0, -2.3, 0.4], "RPBE": [1.8, 1.8, -2.5, 0.7, 2.9], "log10_prefactor": 16.5}, {"step": "CO* → C* + O*", "rev-vdW-DF2": [1.25, 3.12, -20.5, -14.8, -10.8], "r²SCAN+rVV10": [1.18, 3.24, -21.8, -15.9, -11.8], "optB88-vdW": [1.36, 3.23, -21.7, -15.8, -11.7], "RPBE": [1.66, 3.49, -24.5, -18.1, -13.6], "bonds_at_the_saddle": "C–O 1.82 Å", "log10_prefactor": 12.6}], "hfac*": [{"step": "hfac* → CHC(CF3)O* + CF3CO*", "values": "as above"}, {"step": "hfac* → CF3C(O)CC(CF3)O* + H*", "rev-vdW-DF2": [-0.09, 0.68, 7.6, 8.6, 9.4], "r²SCAN+rVV10": [-0.07, 0.7, 7.4, 8.5, 9.3], "optB88-vdW": [-0.1, 0.78, 6.6, 7.8, 8.6], "RPBE": [-0.44, 0.65, 7.9, 8.9, 9.6], "bonds_at_the_saddle": "C–H 1.54 Å", "log10_prefactor": 14.6}, {"step": "hfac* + O* → CF3C(O)CC(CF3)O* + OH*", "rev-vdW-DF2": [0.17, 1.19, 2.0, 4.1, 5.5], "r²SCAN+rVV10": [0.23, 1.37, 0.1, 2.5, 4.2], "optB88-vdW": [0.16, 1.16, 2.3, 4.3, 5.7], "RPBE": [-0.24, 0.74, 6.8, 8.0, 8.9], "bonds_at_the_saddle": "C–H 1.29 Å, H–O 1.36 Å", "log10_prefactor": 14.5}]}, "the_precursor_alone": {"about": "One dose and purge of the precursor on the clean face at 400 °C, in rev-vdW-DF2's simulation.", "gases_given_off_less_taken_up_per_nm2": {"CO(g)": 6.2, "Ir(hfac)(CO)2(g)": -3.1, "CF3CHO(g)": 2.1, "H2(g)": 0.48, "CO2(g)": 0.32, "HF(g)": 0.11, "O2(g)": 0.1}, "left_on_each_nm2": {"CF*": 4.5, "CF3C(O)CC(CF3)O*": 1.1, "O*": 0.77, "CC(CF3)O*": 0.41, "CF3CO*": 0.15}, "one_of_its_routes": "Ir(hfac)(CO)2(g) → Ir(s) + CF3C(O)CC(CF3)O* + 2 CO(g) + 1/2 H2(g)", "steps": [{"step": "Ir(hfac)(CO)2(g) → Ir(hfac)(CO)2*", "values": "as above"}, {"step": "Ir(hfac)(CO)2* → Ir(hfac)(CO)* + CO*", "values": "as above"}, {"step": "Ir(hfac)(CO)* → Ir(CO)* + hfac*", "values": "as above"}, {"step": "hfac* → CF3C(O)CC(CF3)O* + H*", "values": "as above"}, {"step": "Ir(CO)* → Ir* + CO*", "values": "as above"}, {"step": "CO* → CO(g)", "times": "2", "values": "as above"}, {"step": "2 H* → H2*", "times": "1/2", "values": "as above"}, {"step": "H2* → H2(g)", "times": "1/2", "values": "as above"}, {"step": "Ir* → Ir(s)", "values": "as above"}]}, "by_thermodynamics": {"about": "Each reactant's most favourable overall reaction by itself or with the film, whatever its rate, among the calculated solids and this network's gases, by rev-vdW-DF2's free energy at 300 °C.", "Ir(hfac)(CO)2": {"reaction": "Ir(hfac)(CO)2(g) → Ir(s) + 15/4 C(s) + 5/4 CF4(g) + 2 CO2(g) + HF(g)", "electronic energy, and free energy at 200, 300 and 400 °C with each gas at 1 bar, in eV": {"rev-vdW-DF2": [-3.37, -5.46, -5.87, -6.27], "r²SCAN+rVV10": [-3.36, -5.46, -5.87, -6.27], "optB88-vdW": [-3.18, -5.28, -5.68, -6.08], "RPBE": [-3.02, -5.12, -5.53, -5.93]}, "agreement": "The functionals agree on the sign at 300 °C, where they differ by up to 0.34 eV, or 6% of its mean size."}, "O2": {"reaction": "Ir(s) + O2(g) → IrO2(s)", "electronic energy, and free energy at 200, 300 and 400 °C with each gas at 1 bar, in eV": {"rev-vdW-DF2": [-2.81, -1.81, -1.61, -1.41], "r²SCAN+rVV10": [-2.98, -1.98, -1.78, -1.58], "optB88-vdW": [-3.06, -2.06, -1.87, -1.67], "RPBE": [-1.8, -0.8, -0.61, -0.41]}, "agreement": "The functionals agree on the sign at 300 °C, where they differ by up to 1.26 eV, or 86% of its mean size."}, "H2": "none"}, "decomposition_in_the_gas": {"method": "Single points in Gaussian bases in our DFT code, on PBE0-D3(BJ) structures, for the single steps that a search with the learned potential OrbMol-v2 found likeliest. Saddles have transition-state theory's rates, and bonds that break without one a ceiling, from rejoining at every collision. The rates are for 10 Pa of the vapour in 100 Pa of N2, and are forward ones alone, so less is lost where the products rejoin. Surfaces, chains and routes of several steps aren't counted, and can be far faster. Against 5 measured rates of silanes' and aluminium alkyls' eliminations at high pressure, the rates were off by a mean factor of 18.1 in ωB97M-V, 19.8 in PBE0-D3(BJ) and 86.0 in r²SCAN-D4. As free-energy barriers, in ωB97M-V, 8 differences between them of over 0.2 eV (0.68 on average) were 29% off, and 100% had the right sign. So ωB97M-V missed our pass mark (tenfold, with differences under 50% off and 85% right in sign). No transition metal's rate was checked, nor the slowing at low pressure. These rates aren't in the simulation.", "Ir(hfac)(CO)2": {"fastest_at_400_°C": "Ir(hfac)(CO)2 → Ir(hfac)(CO) + CO", "log10 of a ceiling on the calculated channels' forward rate per second at 200, 300 and 400 °C": {"ωB97M-V": [-11.9, -6.6, -2.9], "PBE0-D3(BJ)": [-14.6, -9.0, -4.9], "r²SCAN-D4": [-12.3, -7.7, -4.5], "ωB97M(2)": [-13.8, -8.2, -4.3], "CCSD(T)": [-13.0, -7.5, -3.6]}}, "O2": {"fastest_at_400_°C": "O2 → 2 O", "log10 of a ceiling on the calculated channels' forward rate per second at 200, 300 and 400 °C": {"ωB97M-V": [-48.3, -38.7, -32.0], "PBE0-D3(BJ)": [-49.1, -39.4, -32.5], "r²SCAN-D4": [-51.4, -41.2, -34.1], "ωB97M(2)": [-47.9, -38.4, -31.7], "CCSD(T)": [-45.8, -36.6, -30.2]}}, "H2": {"fastest_at_400_°C": "H2 → 2 H", "log10 of a ceiling on the calculated channels' forward rate per second at 200, 300 and 400 °C": {"ωB97M-V": [-39.8, -31.6, -25.8], "PBE0-D3(BJ)": [-38.0, -30.1, -24.5], "r²SCAN-D4": [-39.4, -31.3, -25.6], "ωB97M(2)": [-39.8, -31.6, -25.8], "CCSD(T)": [-40.2, -31.9, -26.1]}}}}, "simulated_growth": {"about": "Simulated every 25 °C. Growth is the metal's atoms a nm² in the last cycle, and counts from 0.15. It's unlimited, as in chemical vapour deposition, if it's over 30 or if a dose of the precursor by itself still deposits over a quarter as much after 200 to 1,900 s of it, on the shared steps, which lack any traps or routes that this cycle's add. That deposit may then still be changing, by tenfold or more. What one reactant deposits otherwise is named at about that share, and etching is a net loss of the metal. Such rates assume an endless supply of gas. Self-limited growth needn't be saturated, since the cycle may clear the residues that stop a reactant by itself. A window is where growth is self-limited, the metal's share of the deposit is within 9 at.% of the film's, the precursor doesn't go on depositing with its residues, and no foreign solid is named. One is named only if it's favoured at the end of every dose (in unlimited growth, of the precursor's), among the elements and the incomplete set of compounds, nearly all binary, that were calculated. The face also has to hold over one atom a nm² of each of its foreign elements, even if only in whole ligands, so a solid may be favoured within a window too. Of several, the one that gains most for each of its atoms is named, though another may be more stable. Where the cycles swing, and no solid passes that test in all of them, one that passes it in over half of them is named. All four functionals put every checked deposition from a halide, a carbonyl or RuO4 too far uphill, by about half of its enthalpy's mean size, so a lack of growth, or etching, may be false even where they agree.", "doubt": "The precursor's carbon has no sink in the model's main runs, so any that stays shuts the face, and limits the growth by assumption. A lack of deposition by the precursor alone, or a window's upper end, is therefore no sign that it's stable. In the other limit, if its carbon can also become graphite with no barrier, which may be too easy, the precursor alone still stops up to 650 °C in rev-vdW-DF2. Other residues, or fragments that don't reach bare C, can still shut the face, so that is no sign of stability either. IrO2 or IrO3 leaves as fast as its vapour pressure in the model allows at 325 to 650 °C in rev-vdW-DF2; 500 to 650 °C in r²SCAN+rVV10; 325 to 650 °C in optB88-vdW. That rate is an upper bound, and the pressure can be several powers of ten off, so any etching, onset or end of growth there is unsure. Up to 400 °C the film is etched as IrO3 in only some functionals (400 °C in rev-vdW-DF2; 50 to 400 °C in RPBE), so that may be their error. At 50 °C that gas's vapour pressure is about 1e-21 Pa in rev-vdW-DF2, 1e-30 Pa in r²SCAN+rVV10, 1e-22 Pa in optB88-vdW and 1e2 Pa in RPBE.", "rev-vdW-DF2": {"outcomes": {"50 °C": "no growth of Ir", "75 °C": "no growth of Ir, with solid C favoured", "100 to 125 °C": "no growth of Ir", "150 to 375 °C": "self-limited growth", "400 to 650 °C": "etching"}, "°C": [100, 150, 200, 250, 300, 350, 400], "Ir in a cycle": [0, 0.73, 1.9, 2.8, 2.7, 2.1, -4.0], "Ir from the precursor alone, with no sink for its carbon": [0, 0.011, 0, 0, 0, 0, 0], "Ir from the precursor alone, if its residues can form solids, and its carbon graphite, with no barrier": [0, 0.013, 0, 0, 0, 0, 0], "C left in broken ligands by its first dose": [6.0, 6.3, 6.9, 11, 12, 12, 11], "at_125_°C_where_the_cycles_give_no_growth": {"left_on_each_nm2": {"CF3C(O)O*": 5.0, "O*": 0.15, "CF3CO*": 0.082}, "most_limiting_step": "H* + O* → OH*, in the dose and purge of H2. Its barrier on the bare face is 1.18 eV. Made ten times faster both ways, it raises the growth a few cycles later from 0.064 to 0.21, the most of 27 tried that pile up no residue. Over the last 20 of 200 more cycles the mean growth is 0.22 with that haste, and 0.064 without."}}, "r²SCAN+rVV10": {"outcomes": {"50 to 150 °C": "no growth of Ir", "175 to 575 °C": "self-limited growth", "600 to 650 °C": "etching"}, "°C": [100, 150, 200, 250, 300, 350, 400], "Ir in a cycle": [0, 0.081, 0.64, 2.3, 3.0, 2.9, 2.7], "Ir from the precursor alone, with no sink for its carbon": [0, 0, 0, 0, 0, 0, 0], "Ir from the precursor alone, if its residues can form solids, and its carbon graphite, with no barrier": [0, 0, 0.0057, 0, 0, 0, 0], "C left in broken ligands by its first dose": [6.8, 6.3, 6.6, 8.8, 12, 12, 12], "at_150_°C_where_the_cycles_give_no_growth": {"left_on_each_nm2": {"CF3C(O)O*": 5.1, "H*": 0.61, "O*": 0.46, "CF3CO*": 0.08}, "most_limiting_step": "H* + O* → OH*, in the dose and purge of H2. Its barrier on the bare face is 1.33 eV. Made ten times faster both ways, it raises the growth a few cycles later from 0.081 to 0.3, the most of 29 tried that pile up no residue. Over the last 20 of 200 more cycles the mean growth is 0.31 with that haste, and 0.081 without."}}, "optB88-vdW": {"outcomes": {"50 °C": "no growth of Ir", "75 °C": "no growth of Ir, with solid C favoured", "100 to 125 °C": "no growth of Ir", "150 to 400 °C": "self-limited growth", "425 to 650 °C": "etching"}, "°C": [100, 150, 200, 250, 300, 350, 400], "Ir in a cycle": [0, 0.22, 1.9, 3.1, 2.9, 2.6, 1.0], "Ir from the precursor alone, with no sink for its carbon": [0, 0.016, 0, 0, 0, 0, 0], "Ir from the precursor alone, if its residues can form solids, and its carbon graphite, with no barrier": [0, 0.018, 0, 0, 0, 0, 0], "C left in broken ligands by its first dose": [6.4, 6.5, 7.6, 12, 13, 13, 12], "at_125_°C_where_the_cycles_give_no_growth": {"left_on_each_nm2": {"CF3C(O)O*": 5.3, "O*": 0.82}, "most_limiting_step": "H* + O* → OH*, in the dose and purge of H2. Its barrier on the bare face is 1.21 eV. Made ten times faster both ways, it raises the growth a few cycles later from 0.0062 to 0.064, the most of 33 tried that pile up no residue. Over the last 20 of 200 more cycles the mean growth is 0.066 with that haste, and 0.0062 without."}}, "RPBE": {"outcomes": {"50 to 650 °C": "etching"}, "°C": [100, 150, 200, 250, 300, 350, 400], "Ir in a cycle": [-40, -280, -1300, -4600, -12000, -26000, -49000], "Ir from the precursor alone, with no sink for its carbon": [0, 0, 0, 0, 0, 0, 0], "Ir from the precursor alone, if its residues can form solids, and its carbon graphite, with no barrier": [0, 0, 0, 0, 0, 0, 0], "C left in broken ligands by its first dose": [0, 0, 0, 0, 0, 0, 0]}, "rev-vdW-DF2, if every adsorbate crowds every other": {"50 to 175 °C": "no growth of Ir, with solid C favoured", "200 to 375 °C": "self-limited growth", "400 to 650 °C": "etching"}}, "one_simulated_cycle": {"about": "Cycle 3 of rev-vdW-DF2's simulation at 275 °C, on each nm². Only the largest amounts are given.", "doses": [{"dose": "Ir(hfac)(CO)2", "gases_given_off_less_taken_up": {"CO(g)": 5.4, "Ir(hfac)(CO)2(g)": -2.8, "CF3CHO(g)": 1.1, "HF(g)": 0.91, "H2(g)": 0.35, "CO2(g)": 0.17}, "left_after_its_purge": {"CC(CF3)O*": 2.5, "CF*": 2.4, "O*": 0.67, "CF3C(O)O*": 0.44, "CCF3*": 0.19, "CF3C(O)CC(CF3)O*": 0.069}}, {"dose": "O2", "gases_given_off_less_taken_up": {"O2(g)": -13, "CO2(g)": 7.7, "CF2O(g)": 3.9}, "left_after_its_purge": {"O*": 10, "F*": 4.5}}, {"dose": "H2", "gases_given_off_less_taken_up": {"H2(g)": -12, "H2O(g)": 10, "HF(g)": 4.5}, "left_after_its_purge": {}}]}, "simulated_window_up_to_400_°C": {"rev-vdW-DF2": "150 to 375 °C", "r²SCAN+rVV10": "175 to 400 °C", "optB88-vdW": "150 to 400 °C", "RPBE": "none", "agreement": "The functionals disagree on whether there is one.", "rev-vdW-DF2, if every adsorbate crowds every other": "200 to 375 °C", "rev-vdW-DF2, if the steps whose tops weren't found have no barrier": "150 to 375 °C", "what the precursor's own deposition leaves of each window if its carbon can also become graphite with no barrier": {"rev-vdW-DF2": "150 to 375 °C", "r²SCAN+rVV10": "175 to 400 °C", "optB88-vdW": "150 to 400 °C"}, "caveat": "Within rev-vdW-DF2's window, a long dose of the precursor by itself favours solid C. It might go on decomposing on that solid, which the model can't show, so a real window may end far lower.", "solids_within_a_cycle": "At 275 °C rev-vdW-DF2 favours solid C after Ir(hfac)(CO)2, by 1.03 eV an atom; and IrO2 after O2, by 0.44 eV an atom. The model keeps such atoms on top, for another dose to remove, so a real film may be less pure, or that solid."}}